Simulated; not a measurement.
{"step": "CH3CO* → CH3* + CO*", "face": "Mo(111)", "about": "Part of a network of reactions for the thermal atomic layer deposition of Mo on itself. The slab was cut from the crystal at rev-vdW-DF2's lattice (a = 3.149 Å), and is 9.7 Å thick, with its lowest 50% of atoms held. In rev-vdW-DF2 its surface energy is 8% above that of the lowest face that was tried, (110). In rev-vdW-DF2's tests of this slab with Cl, CO and an adatom, a finer k-mesh than the energies' moved an energy of adsorption by up to 0.03 eV (1.5%), a wider cell (where the site was the same) by 0.010 eV (0.6%), and more held layers by 0.06 eV (3.7%), where the percentages are of those energies' mean size.", "method": "Plane-wave PAW DFT in our DFT code. rev-vdW-DF2 made the structures and vibrations, from starts that learned potentials proposed, and r²SCAN+rVV10, optB88-vdW and RPBE are single points on those structures. optB88-vdW is close kin to rev-vdW-DF2, so their agreement shows little, and RPBE has no dispersion, so it binds large fragments too weakly. A star marks what is adsorbed. Each fragment is alone in its cell on a clean face, where a film that grows is crowded and rough. Energies are electronic, with no zero-point energy unless they say so. The slab is Mo84, with its lowest 42 atoms held, in a cell of 1.20 nm² by 27.5 Å, with a dipole correction. Its k-mesh is 2×2 shifted for structures and 3×3 shifted for energies, which are extrapolated from a Gaussian smearing of 0.2 eV. Each energy had a search for lower electronic states. rev-vdW-DF2's also tested for a magnet, and the other methods have spin only where it found one. Wavenumbers are with the slab held still, so by the reduced mass the stretch of a bond to one of its atoms is too low, by up to about half where that atom is much the lighter. Reactants and products are each at their lowest found, and apart, from runs that aren't among those timed here. Atoms count as bonded within 1.22 times the sum of their covalent radii plus 0.1 Å, and hollows of different stacking aren't told apart.", "search": "The learned potential PET-MAD began 18 scans and 40 guesses with the bonds half made, and refined the lowest, which it also tried at 24 other places. Another learned potential climbed from 32 copies of the lowest tops. DFT tried 3 of the lowest paths, and a lower one may exist. Moves between sites and conformers are taken to be faster than the step. One calculator jumped between all these structures, which is the likely cause of any warning on its trajectory's energy.", "known_errors": ["Against 15 barriers of small molecules on Ru, Rh, Ir and NiAl, derived from measurements (three are those of functionals that match molecular beams, one of them RPBE), the mean absolute error was 0.41 eV (46% of the mean size) in rev-vdW-DF2, 0.50 (55%) in r²SCAN+rVV10, 0.35 (39%) in optB88-vdW and 0.16 (18%) in RPBE. On average rev-vdW-DF2 put the 7 from the gas 0.56 eV (77%) too low, the 5 splittings on the surface 0.29 eV (31%) too low and the 3 recombinations 0.28 eV (22%) too high. In rev-vdW-DF2, 29 differences between them of over 0.2 eV (0.87 on average) were 58% off, and 86% had the right sign. So rev-vdW-DF2 missed our pass mark (0.2 eV and 25%, with differences under 50% off and 85% right in sign). RPBE met it. Trends between faces are barely tested. No measured case had a halogen, a precursor or a large ligand, or was on Mo or a silicide.", "A random 162 steps were searched again on PET-MAD alone, about three times as hard and from another seed. In rev-vdW-DF2 its top was over 0.1 eV lower (about 14% of a typical barrier) in 24, and that much higher in 11. Only 10 of the lower ones were converged saddles that lead to the products, and those were at most 0.5 eV lower.", "As a test of the program alone, VASP made r²SCAN+rVV10 single points on the same structures for 1099 steps of smaller fragments without spin. Its barriers differed from our DFT code's by a mean 0.004 eV (0.6% of their mean size), and by at most 0.03."], "outcome": "The top is a saddle that was converged on DFT's forces, with a negative curvature along its mode. DFT relaxations from its two sides gave the structures before and after it. Those could stop at 0.05 eV/Å, so either may be a shelf and no true minimum.", "top_above_the_reactants_eV": {"rev-vdW-DF2": 0.68, "r²SCAN+rVV10": 0.69, "optB88-vdW": 0.71, "RPBE": 0.68, "range": "0.03 eV, 4% of their mean size (0.03 eV without RPBE)"}, "reaction_energy_eV": {"rev-vdW-DF2": -0.37, "r²SCAN+rVV10": -0.46, "optB88-vdW": -0.3, "RPBE": -0.28, "range": "0.18 eV, 51% of their mean size (0.16 eV without RPBE)", "signs": "agree"}, "rates": {"about": "By transition-state theory, at kT/h over the highest in free energy of the top and the two sides, with no tunnelling, diffusion or count of equivalent paths. Where two fragments meet, a constant is per site, and is to be multiplied by both coverages. The adsorbate's atoms vibrate harmonically on a rigid slab, with imaginary modes and those under 50 cm⁻¹ raised to that, which understates the entropy of what is loosely bound.", "°C": [200, 300, 400], "forward": {"rev-vdW-DF2_zero_point_change_to_the_top_eV": -0.09, "rev-vdW-DF2_prefactor_over_the_top_at_300_°C_per_s": "1.3e+13", "log10_rate_constant_per_s": {"rev-vdW-DF2": [6.8, 8.0, 8.8], "r²SCAN+rVV10": [6.6, 7.8, 8.7], "optB88-vdW": [6.5, 7.7, 8.6], "RPBE": [6.8, 8.0, 8.8], "range": [0.3, 0.3, 0.2], "range_without_RPBE": [0.3, 0.3, 0.2]}}, "backward": {"rev-vdW-DF2_zero_point_change_to_the_top_eV": 0.03, "rev-vdW-DF2_prefactor_over_the_top_at_300_°C_per_s": "9.5e+12", "log10_rate_constant_per_s": {"rev-vdW-DF2": [1.4, 3.4, 4.8], "r²SCAN+rVV10": [0.3, 2.5, 4.1], "optB88-vdW": [1.9, 3.8, 5.2], "RPBE": [2.4, 4.3, 5.6], "range": [2.1, 1.8, 1.5], "range_without_RPBE": [1.6, 1.3, 1.1]}}}, "in_rev-vdW-DF2": {"apart": {"CH3CO*": "C to 2 Mo; O to 2 Mo", "CH3*": "C to 3 Mo", "CO*": "C to 4 Mo; O to 1 Mo"}, "along_the_path": {"before": {"eV_against_the_top_on_the_structures_mesh": -0.64, "parting_C1–C5_Å": 1.51, "bonded": "C to 2 Mo; O to 1 Mo"}, "top": {"eV_against_the_top_on_the_structures_mesh": 0.0, "parting_C1–C5_Å": 2.0, "bonded": "C to 1 Mo; C to 3 Mo; O to 1 Mo"}, "after": {"eV_against_the_top_on_the_structures_mesh": -0.55, "parting_C1–C5_Å": 2.87, "bonded": "C to 1 Mo; C to 4 Mo; O to 1 Mo"}}, "at_the_top": {"bonds_to_the_slab_Å": {"C1–Mo(s)": [2.24], "C5–Mo(s)": [2.09, 2.21, 2.54], "O6–Mo(s)": [2.15]}, "own_bonds_Å": {"C1–H2": 1.09, "C1–H3": 1.1, "C1–H4": 1.12, "C5–O6": 1.27}, "bader_charge_e": -1.01, "bader_charges_e": {"C1": -0.26, "H2": 0.06, "H3": 0.04, "H4": 0.01, "C5": 0.29, "O6": -1.14}, "work_function_eV": {"clean": 4.27, "with_it": 4.16}, "d_band_centre_of_the_bonded_atoms_when_clean_eV": -0.13, "largest_move_of_a_slab_atom_Å": 0.21, "wavenumbers_cm-1": "360i 88 113 153 210 275 354 387 461 677 759 1141 1297 1335 1391 2788 2983 3070", "structure_Å": "C1 0.00 0.00 2.34; H2 -0.09 0.89 2.97; H3 -0.59 -0.83 2.76; H4 1.09 -0.24 2.27; C5 -1.17 0.94 1.02; O6 -2.20 1.19 1.72; Mo(s) 0.17 -0.61 0.20; Mo(s) -0.54 1.89 -0.74; Mo(s) -3.15 2.24 0.10"}}, "run_times": ["a search for a fragment's poses with the learned potential PET-MAD (90 atoms): 393 s on 16 vCPUs (Intel Xeon).", "a search for a step's saddles with the learned potential PET-MAD (90 atoms): 1,705 s on 16 vCPUs (AMD EPYC).", "rev-vdW-DF2 search for a saddle and its ends in our DFT code, with the learned potential PET-MAD choosing the steps, 2 runs (90 atoms): 1,189 to 1,274 s each on 16 vCPUs (Intel Xeon).", "rev-vdW-DF2 relaxation of a slab in our DFT code (84 atoms): 71 s on 16 vCPUs (Intel Xeon).", "rev-vdW-DF2 single point on a slab in our DFT code, with a search for lower electronic states, 3 runs (84 to 90 atoms): 73 to 775 s each on 16 vCPUs (AMD EPYC, Intel Xeon).", "r²SCAN+rVV10 single point on a slab in our DFT code, with a search for lower electronic states, 2 runs (84 to 90 atoms): 220 to 247 s each on 16 vCPUs (AMD EPYC).", "optB88-vdW single point on a slab in our DFT code, with a search for lower electronic states, 2 runs (84 to 90 atoms): 70 to 128 s each on 16 vCPUs (AMD EPYC, Intel Xeon).", "RPBE single point on a slab in our DFT code, with a search for lower electronic states, 2 runs (84 to 90 atoms): 80 to 120 s each on 16 vCPUs (AMD EPYC, Intel Xeon).", "searches for saddles and their ends with a learned potential, and not DFT (90 atoms): 20 s on one shared H100.", "rev-vdW-DF2 force constants of an adsorbate by finite differences in our DFT code (90 atoms): 1,283 s on 16 vCPUs (Intel Xeon)."]}